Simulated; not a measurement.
{"formula": "SbAsO3", "space_group": "P2_1/c", "property": "point defect", "of": {"defect": "Sn on Sb's site"}, "method": {"name": "DD-RSH-CAM supercell at one k-point, with the atoms held where r²SCAN+rVV10 left them after a search in PBEsol, and corrected for its size", "program": "VASP 6.6.1, with our DFT code for the band gap and the permittivities, and pydefect 0.10.1 for the correction", "known_error": "Seventeen donors' levels were 0.19 eV from measured ones on average, but the six deeper than 0.1 eV were 0.4 off and the worst 1.7."}, "notes": ["Charges from +1 to −1 were calculated, in a supercell of 80 atoms whose images lie 10.2 Å apart. There, at one mean-value k-point, away from Γ, VASP relaxed eight defect structures with PBEsol, and then, with r²SCAN+rVV10, the best at each charge that the defect held. A relaxation stops, often at its first step in the second functional, once it is predicted to gain under 4 meV more in the first or 8 meV in the second, and that gain is counted. One that runs out of steps may have up to 50 meV left. The size correction (after Kumagai and Oba) uses a static permittivity of 7.3 to 11.3 by axis.", "Only the nearest neighbours are listed, so longer bonds may be left out.", "In our tests on nine oxides of Zn, Cd or main-group metals, DD-RSH-CAM's gap was always wider than the measured one, by 0.7 eV on average. So this gap may be too wide, and levels may lie nearer one edge or both than is given.", "The remaining notes are on the crystal's structure and ground state.", "The gap in r²SCAN+rVV10 is typically 20 to 30% too narrow, by our tests."], "caution": "Some of these results are doubtful; see the notes after them.", "values": {"host_band_gap_eV": 5.39, "stable_charges": [1, 0, -1], "transition_levels": [{"charges": "+1/0", "above_valence_band_eV": 1.6, "below_conduction_band_eV": 3.78}, {"charges": "0/-1", "above_valence_band_eV": 2.3, "below_conduction_band_eV": 3.08}]}, "structure": {"cell": {"a": 4.553, "b": 13, "c": 6.735, "beta": 127.26}, "sites": [["Sb", "4e", 0.1846, 0.1444, 0.1772], ["As", "4e", 0.2801, 0.094, 0.7442], ["O", "4e", 0.0162, 0.5935, 0.6658], ["O", "4e", 0.1369, 0.2102, 0.5687], ["O", "4e", 0.3452, 0.6396, 0.4526]], "relaxed_in": "r²SCAN+rVV10", "starting_structure": "a measured one from the Crystallography Open Database"}, "ground_state": {"method": "r²SCAN+rVV10", "program": "our DFT code", "energy_above_hull_meV_per_atom": 0, "magnetic_order": "none"}, "notes_on_the_results": {"notes": ["VASP then ran DD-RSH-CAM on three of the defect's structures and on the perfect cell, with the atoms held. Those are the states that were stable in r²SCAN or might become so, and the hybrid hasn't tested any other charge. The valence-band top is the perfect cell's highest level, moved by r²SCAN's step from its k-point to the true top, and the gap of 5.4 eV is DD-RSH-CAM's by our DFT code. These values leave out spin–orbit coupling, which narrows the ground state's gap by 0.03 eV. DD-RSH-CAM's share of exact exchange falls from 100% at short range to 23% at long range, which is the inverse of the crystal's electronic permittivity, and is half way between at 0.4 Å.", "As the Fermi level rises through the gap, the defect's charge goes from +1 to 0, then −1. (+1/0) lies 1.60 eV above the valence-band top and 3.78 eV below the conduction-band bottom. (0/−1) lies 2.30 eV above the valence-band top and 3.08 eV below the conduction-band bottom.", "Counting from the valence-band top, the study from r²SCAN+rVV10's energies, in HSE06's gap of 4.5 eV, has (+1/0) at 1.12 eV; (0/−1) at 1.65 eV. That puts (+1/0) 3.38 eV and (0/−1) 2.85 eV below HSE06's conduction-band bottom.", "At a charge of −1, it has 3 O at 2.13 to 2.19 Å, where Sb had 3 O at 2.00 Å. At a charge of 0, with one unpaired electron and 51% of the atoms' spin on one Sn, it has 3 O at 2.02 to 2.06 Å, where Sb had 3 O at 2.00 Å. At a charge of +1, it has 5 O at 1.98 to 2.23 Å, where Sb had 3 O at 2.00 Å, and lies 0.5 Å off the site, and 2 O atoms have moved 0.7 to 0.8 Å towards the defect's site.", "At a charge of 0, DD-RSH-CAM leaves a force of 1.2 eV/Å, net of any in the perfect cell, on an atom, so that state might gain up to some tenths of an eV by relaxing."]}, "run_times": {"this_property": ["Our DFT code, r²SCAN DFPT permittivity and Born charges with their ground state (20 atoms, 30 k-points, further k-points of its own for the field's response): 19 s on 16 vCPUs (AMD EPYC).", "Our DFT code, RPA@r²SCAN dielectric matrix at one q-point with its ground state (20 atoms, 4 k-points, 1,324 empty bands, 150 eV screening cutoff): 49 s on 16 vCPUs (AMD EPYC).", "Our DFT code, DD-RSH-CAM single point (20 atoms, 16 k-points): 73 s on 16 vCPUs (AMD EPYC).", "Our DFT code, DD-RSH-CAM's screened stand-in single point with band energies (20 atoms, 16 k-points, bands at 3 k-points): 1.9 min on 16 vCPUs (AMD EPYC).", "Our DFT code, r²SCAN single point (20 atoms, 30 k-points): 13 s on 4 vCPUs (AMD EPYC).", "Our DFT code, r²SCAN single point (20 atoms, 112 k-points): 9 s on 16 vCPUs (AMD EPYC).", "Our DFT code, r²SCAN single point with band energies, 2 runs (20 atoms, 30 k-points): 9 s (bands at 48 k-points) and 10 s (bands at 83 k-points) on 16 vCPUs (AMD EPYC).", "Our DFT code, r²SCAN single point with band energies, 2 runs (20 atoms): 17 s (30 k-points, bands at 20 k-points) and 18 s (72 k-points, bands at 4 k-points) on 4 vCPUs (AMD EPYC).", "Our DFT code, HSE06 single point with band energies (20 atoms, 16 k-points, bands at 3 k-points): 73 s on 16 vCPUs (AMD EPYC).", "Our DFT code, r²SCAN DFPT Γ-point phonons, permittivity and Born charges with their ground state (20 atoms, 30 k-points, further k-points of its own for the field's response): 62 s on 16 vCPUs (AMD EPYC).", "pydefect, finite-size charge corrections, 9 runs: 2 to 3 s each on 4 vCPUs (AMD EPYC), summing to 19 s.", "Its runs, timed or not, include those on the perfect crystal, and the semilocal search for the defect's structures."]}}